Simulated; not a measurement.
{"title": "HBr breaking its H–Br bond, on bare Rh(111)", "sort": "an etchant's dissociation", "process": "chemical etching, by neutral molecules or atoms in a vacuum, with no ions, light or solvent", "equation": "the surface + HBr(g) → Br (on 3 Rh) + H (on 3 Rh)", "notation": "A star marks an atom that is bound to the rest of the solid, a dot a dangling bond, and (g) one molecule or atom in the gas.", "surface": "bare Rh(111).", "molecules": ["HBr, hydrogen bromide"], "series": [{"series": "A molecule breaks one of its bonds on a bare surface (the surface: bare Rh(111))", "what_changes": "the etchant", "here": "HBr"}, {"series": "A molecule breaks one of its bonds on a bare surface (the etchant: HBr)", "what_changes": "the surface and its site", "here": "bare Rh(111)"}], "method": {"slab": "The slab was cut from the bulk crystal, with 4 atomic layers. The lowest 2 are held at the bulk's places. For this record DFT relaxed all but the 32 held atoms of the slab's 64 (Rh₆₄), in a periodic cell of 10.71 by 10.71 Å at 120° (0.99 nm²) that is 22.5 Å high.", "dft": "Plane-wave PAW DFT, with a cutoff of 510 eV (around which the plane waves fade out), a 3×3 mesh of k-points centred on Γ, Gaussian smearing of 0.2 eV and a dipole correction. Each gas is one molecule in a box, at the same cutoff. Structures were converged on r²SCAN+rVV10's own forces, to 0.03 eV/Å unless a doubt says otherwise, by our optimiser, in which a learned potential only chooses the next point. Each energy is then a single point with a search for lower electronic states, magnetic ones included. That search keeps the metal's magnetic order. The values in rev-vdW-DF2 and RPBE are such single points on r²SCAN+rVV10's structures, and not those methods' own minima or saddles. RPBE has no dispersion term, so can put a state that dispersion binds, as it does a large adsorbed molecule, far too high.", "search": "Paths were searched with the potential PET-MAD (PET-MAD-S 1.6, learned from r²SCAN without spin), with D3(BJ) added. From 1 choice of reacting atoms it relaxed 80 poses with the bonds half made, tried to climb from 7 of them to saddles, and drove the bonds from 10 other starts, and found 10 paths, repeats included. One of the lowest paths was then tried in DFT. A lower path, or another reaction altogether, may exist. Any barrier between the gas and the path's start wasn't searched for in DFT. Beside those counts, a second search from 28 new starts, with another learned potential, offered DFT no further path. The lowest product was sought from poses of the whole gas, and then by 410 relaxations in another learned potential, with the fragments set down at random sites or as in like cases' products. DFT relaxed 4 of the forms that those searches gave. The times that are listed leave out those searches' runs on the potentials.", "zero_point_terms": "They are harmonic, from the vibrations of 4 atoms at and around the reacting bonds, with all the others held."}, "known_errors": ["This sort of step hasn't been checked against measurements. Where 17 saddles from the same search were set against experiments, mostly for small molecules on silicon and metals, r²SCAN+rVV10's energy from the gas was off by 0.38 eV on average (70% of their mean size), and too low in 16. In a related check of 14 measured bonds of H, O, Cl and I atoms to metals, r²SCAN+rVV10 overbound by a mean 12% (28% in the four with a halogen), where RPBE erred by 5%.", "In a random 44 steps with a whole barrier, a harder search from another seed moved that by a mean 0.04 eV (3%), and lowered no highest saddle by over 0.05 eV, but in two it found only a barrier 0.3 or 0.5 eV (5 or 48%) higher. Of eight with a partial or stray path, it lowered one by 1.05 eV (75% of those barriers' mean). Of 11 with no barrier, it gave a saddle in one. ", "Energies are electronic ones, extrapolated to no smearing, with no zero-point, thermal or entropy terms and no spin–orbit coupling. They hold for this slab and coverage, and the slab's size wasn't varied for this case."], "doubts": ["Some of these results are doubtful; see the notes after them."], "reacting_bonds": {"mechanism_searched": "One H–Br bond parts. The halves were drawn towards open atoms of the surface, but are free to end anywhere, or to part further.", "site_and_mechanism": "with Br drawn to Rh and H to Rh", "bonds_to_break": ["Br65–H66"], "pairs_that_the_search_drew_together": ["Rh49–Br65", "Rh50–H66"]}, "outcome": "No barrier was found along this path. DFT followed it downhill to the reacted state. It starts 0.26 eV below the reactants apart, with the gas's nearest atom 3.3 Å from one of the surface's.", "values": [{"quantity": "barrier from the path's start to its end", "definition": "No saddle was found, in r²SCAN+rVV10. The other methods didn't test that.", "eV": {"r²SCAN+rVV10": 0.0}}, {"quantity": "reaction energy", "definition": "The energy of the path's end less that of the reactants apart. It's negative where the step releases energy. The product is the minimum in which this path ends, and may not be the lowest.", "eV": {"r²SCAN+rVV10": -2.54, "rev-vdW-DF2": -2.22, "RPBE": -1.47}, "agreement": "The slab's 2 methods with dispersion agree on the sign, and span 0.32 eV, or 13% of r²SCAN+rVV10's value. RPBE, without dispersion, has the same sign as r²SCAN+rVV10.", "zero_point_term_to_add_eV": {"r²SCAN+rVV10": 0.02}}], "notes": ["A separate search over sites and conformers found no product of this equation alone that lies more than 0.05 eV below this path's.", "In rev-vdW-DF2 the atoms' moments differ much from r²SCAN+rVV10's in the surface before the step and the path's end.", "In RPBE the atoms' moments differ much from r²SCAN+rVV10's in the surface before the step and the path's end."], "states": {"about": "All of these are r²SCAN+rVV10's, unless a key names another method. An atom's number is its place in the cell, and a bonded neighbour is any atom within about 1.3 times the sum of the covalent radii, which at a saddle can be a mere contact. Energies count from the surface before the step, with any arriving gas far away. Stiff vibrations are the harmonic ones above 1300 cm⁻¹, of the atoms around the reacting bonds alone. Atoms' moments are Hirshfeld's. Where a molecule has no bound empty level, its LUMO is a state of its box. A d band's centre is taken from 10 eV below the Fermi level to 5 eV above. The dipole is the whole cell's, and is positive where its positive end is on top.", "in_order": [{"state": "the surface before the step", "is": "a minimum", "bonded_neighbours_Å": {"Rh49": "9 Rh at 2.66 to 2.68", "Rh50": "9 Rh at 2.66 to 2.68"}, "bader_charges_e": {"Rh49": -0.05, "Rh50": -0.05}, "moments_muB": {"cell": 0.5, "Rh49": -0.46, "Rh50": -0.46}, "work_function_eV": 5.22, "d_band_centres_from_the_fermi_level_eV": {"Rh49": -1.95, "Rh50": -1.95}, "cell's_moment_by_method_muB": {"r²SCAN+rVV10": 0.5, "rev-vdW-DF2": 0.0, "RPBE": 0.0}, "dipole_e_Å": 0.01}, {"state": "the arriving gas", "is": "a molecule of HBr", "lengths_Å": {"Br65–H66": 1.42}, "stiff_vibrations_per_cm": [2637], "bonded_neighbours_Å": {"Br65": "H66 1.42", "H66": "Br65 1.42"}, "bader_charges_e": {"Br65": -0.13, "H66": 0.13}, "homo_lumo_gap_eV": {"r²SCAN+rVV10": 6.8}}, {"state": "the path's start", "is": "no minimum, but the point from which DFT's free relaxation began, as the potential's search placed it", "energy_eV": -0.26, "lengths_Å": {"Br65–H66": 1.42, "Rh49–Br65": 3.92, "Rh50–H66": 3.28}}, {"state": "the path's end", "is": "a minimum", "energy_eV": -2.54, "lengths_Å": {"Br65–H66": 4.76, "Rh49–Br65": 2.55, "Rh50–H66": 1.84}, "bonded_neighbours_Å": {"Rh49": "Br65 2.55, 9 Rh at 2.62 to 2.76", "Rh50": "H66 1.84, 9 Rh at 2.67 to 2.70", "Br65": "Rh64 2.55, Rh49 2.55, Rh61 2.55", "H66": "Rh50 1.84, Rh55 1.85, Rh51 1.85"}, "bader_charges_e": {"Rh49": 0.03, "Rh50": 0.03, "Br65": -0.29, "H66": -0.19, "sum over the atoms from the gas": -0.48}, "moments_muB": {"cell": 0.87, "Rh49": -0.25, "Rh50": -0.42, "Br65": -0.02, "H66": -0.01}, "work_function_eV": 5.11, "dipole_e_Å": 0.07, "other_bonds_since_the_reactants": "Rh51–H66, Rh55–H66, Rh61–Br65 and Rh64–Br65 formed"}]}, "structures": {"about": "Positions in Å of the reacting groups and the atoms that hold them, with the vacuum along +z. The minima and saddles are r²SCAN+rVV10's. The slab is periodic in its plane, so two bonded atoms may be printed a cell apart.", "the path's start": "Rh49 0.00 6.19 12.52; Rh50 -1.34 8.51 12.50; Rh51 2.68 1.55 12.50; Rh55 -5.36 1.54 12.51; Rh61 -2.68 6.19 12.51; Rh64 -1.34 3.87 12.51; Br65 -0.26 7.09 16.33; H66 -1.25 7.92 15.73", "the path's end": "Rh49 0.04 6.21 12.52; Rh50 -1.34 8.51 12.52; Rh51 2.65 1.56 12.52; Rh55 -5.33 1.56 12.52; Rh61 -2.72 6.21 12.52; Rh64 -1.34 3.82 12.53; Br65 -1.34 5.41 14.51; H66 -1.34 10.06 13.49"}, "notes_on_the_results": {"doubts": ["In r²SCAN+rVV10 this slab is slightly lower with weak magnetic moments, which are probably an artefact of the functional."]}, "run_times": ["search for the step's paths with the learned potential PET-MAD and D3(BJ) (66 atoms): 335 s on 16 vCPUs (AMD EPYC).", "starts for a second search with the learned potential PET-MAD and D3(BJ) (66 atoms): 319 s on 8 vCPUs (AMD EPYC).", "searches for saddles and their ends with a learned potential, and not DFT (66 atoms): 10 s on one shared H100.", "r²SCAN+rVV10 relaxation, with the learned potential PET-MAD choosing the steps, 6 runs (64 to 66 atoms): 150 to 940 s each on 16 vCPUs (AMD EPYC 9755, Intel Xeon, Intel Xeon 6975P-C).", "r²SCAN+rVV10 single point, with a search for lower electronic states, 8 runs (64 to 66 atoms): 333 to 2,364 s each on 16 vCPUs (AMD EPYC, AMD EPYC 9755, Intel Xeon, Intel Xeon 6975P-C).", "r²SCAN+rVV10 relaxation of a molecule in the DFT code, with the learned potential PET-MAD choosing the steps (2 atoms): 11 s on 8 vCPUs (AMD EPYC).", "r²SCAN+rVV10 single point of a molecule in the DFT code, with a search for lower electronic states (2 atoms): 13 s on 8 vCPUs (AMD EPYC).", "r²SCAN+rVV10 search for saddles and their ends in the DFT code, with the learned potential PET-MAD choosing the steps (66 atoms): 1,904 s on 16 vCPUs (Intel Xeon).", "rev-vdW-DF2 single point of a molecule in the DFT code, with a search for lower electronic states (2 atoms): 11 s on 8 vCPUs (AMD EPYC).", "RPBE single point of a molecule in the DFT code, with a search for lower electronic states (2 atoms): 6 s on 8 vCPUs (AMD EPYC).", "rev-vdW-DF2 single point, with a search for lower electronic states, 2 runs (64 to 66 atoms): 213 to 245 s each on 16 vCPUs (Intel Xeon, Intel Xeon 6975P-C).", "RPBE single point, with a search for lower electronic states, 2 runs (64 to 66 atoms): 171 to 198 s each on 16 vCPUs (AMD EPYC, Intel Xeon 6975P-C).", "r²SCAN+rVV10 force constants by finite differences in the DFT code, 2 runs (64 to 66 atoms): 1,253 to 1,736 s each on 16 vCPUs (Intel Xeon).", "r²SCAN+rVV10 force constants by finite differences in the DFT code (2 atoms): 19 s on 8 vCPUs (AMD EPYC)."]}